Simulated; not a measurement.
{"step": "CH2CCHCH* → CH2CCHC* + H*", "face": "Ir(111)", "about": "Part of a network of reactions for the thermal atomic layer deposition of Ir on itself. The slab was cut from the crystal at rev-vdW-DF2's lattice (a = 3.859 Å), and is 11.1 Å thick, with its lowest 67% of atoms held. In rev-vdW-DF2's tests of this slab with Cl, CO and an adatom, a finer k-mesh than the energies' moved an energy of adsorption by up to 0.02 eV (1.0%), a wider cell (where the site was the same) by 0.05 eV (2.3%), and more held layers by 0.06 eV (2.9%), where the percentages are of those energies' mean size.", "method": "Plane-wave PAW DFT in our DFT code. rev-vdW-DF2 made the structures and vibrations, from starts that learned potentials proposed, and r²SCAN+rVV10, optB88-vdW and RPBE are single points on those structures. optB88-vdW is close kin to rev-vdW-DF2, so their agreement shows little, and RPBE has no dispersion, so it binds large fragments too weakly. A star marks what is adsorbed. Each fragment is alone in its cell on a clean face, where a film that grows is crowded and rough. Energies are electronic, with no zero-point energy unless they say so. The slab is Ir96, with its lowest 64 atoms held, in a cell of 1.03 nm² by 27.5 Å, with a dipole correction. Its k-mesh is 2×2 shifted for structures and 3×3 shifted for energies, which are extrapolated from a Gaussian smearing of 0.2 eV. Each energy had a search for lower electronic states. rev-vdW-DF2's also tested for a magnet, and the other methods have spin only where it found one. Wavenumbers are with the slab held still, so by the reduced mass the stretch of a bond to one of its atoms is too low, by up to about half where that atom is much the lighter. Reactants and products are each at their lowest found, and apart, from runs that aren't among those timed here. Atoms count as bonded within 1.22 times the sum of their covalent radii plus 0.1 Å, and hollows of different stacking aren't told apart.", "search": "The learned potential PET-MAD began 18 scans and 40 guesses with the bonds half made, and refined the lowest, which it also tried at 24 other places. Another learned potential climbed from 32 copies of the lowest tops. DFT tried 3 of the lowest paths, and a lower one may exist. Moves between sites and conformers are taken to be faster than the step. One calculator jumped between all these structures, which is the likely cause of any warning on its trajectory's energy.", "known_errors": ["Against 15 barriers of small molecules on Ru, Rh, Ir and NiAl, derived from measurements (three are those of functionals that match molecular beams, one of them RPBE), the mean absolute error was 0.41 eV (46% of the mean size) in rev-vdW-DF2, 0.50 (55%) in r²SCAN+rVV10, 0.35 (39%) in optB88-vdW and 0.16 (18%) in RPBE. On average rev-vdW-DF2 put the 7 from the gas 0.56 eV (77%) too low, the 5 splittings on the surface 0.29 eV (31%) too low and the 3 recombinations 0.28 eV (22%) too high. In rev-vdW-DF2, 29 differences between them of over 0.2 eV (0.87 on average) were 58% off, and 86% had the right sign. So rev-vdW-DF2 missed our pass mark (0.2 eV and 25%, with differences under 50% off and 85% right in sign). RPBE met it. Trends between faces are barely tested. No measured case had a halogen, a precursor or a large ligand, or was on Mo or a silicide.", "A random 162 steps were searched again on PET-MAD alone, about three times as hard and from another seed. In rev-vdW-DF2 its top was over 0.1 eV lower (about 14% of a typical barrier) in 24, and that much higher in 11. Only 10 of the lower ones were converged saddles that lead to the products, and those were at most 0.5 eV lower.", "As a test of the program alone, VASP made r²SCAN+rVV10 single points on the same structures for 1099 steps of smaller fragments without spin. Its barriers differed from our DFT code's by a mean 0.004 eV (0.6% of their mean size), and by at most 0.03."], "outcome": "The top is a saddle that was converged on DFT's forces, with a negative curvature along its mode. DFT relaxations from its two sides gave the structures before and after it. Those could stop at 0.05 eV/Å, so either may be a shelf and no true minimum.", "top_above_the_reactants_eV": {"rev-vdW-DF2": 0.48, "r²SCAN+rVV10": 0.45, "optB88-vdW": 0.56, "RPBE": 0.52, "range": "0.11 eV, 22% of their mean size (0.11 eV without RPBE)"}, "reaction_energy_eV": {"rev-vdW-DF2": -0.01, "r²SCAN+rVV10": -0.04, "optB88-vdW": 0.04, "RPBE": 0.04, "range": "0.08 eV, of values near zero (0.08 eV without RPBE)", "signs": "differ"}, "rates": {"about": "By transition-state theory, at kT/h over the highest in free energy of the top and the two sides, with no tunnelling, diffusion or count of equivalent paths. Where two fragments meet, a constant is per site, and is to be multiplied by both coverages. The adsorbate's atoms vibrate harmonically on a rigid slab, with imaginary modes and those under 50 cm⁻¹ raised to that, which understates the entropy of what is loosely bound.", "°C": [200, 300, 400], "forward": {"rev-vdW-DF2_zero_point_change_to_the_top_eV": -0.13, "rev-vdW-DF2_prefactor_over_the_top_at_300_°C_per_s": "5.6e+12", "log10_rate_constant_per_s": {"rev-vdW-DF2": [9.0, 9.7, 10.2], "r²SCAN+rVV10": [9.3, 10.0, 10.4], "optB88-vdW": [8.2, 9.0, 9.6], "RPBE": [8.6, 9.3, 9.9], "range": [1.1, 1.0, 0.8], "range_without_RPBE": [1.1, 1.0, 0.8]}}, "backward": {"rev-vdW-DF2_zero_point_change_to_the_top_eV": -0.03, "rev-vdW-DF2_prefactor_over_the_top_at_300_°C_per_s": "6.3e+12", "log10_rate_constant_per_s": {"rev-vdW-DF2": [7.8, 8.7, 9.3], "r²SCAN+rVV10": [7.8, 8.7, 9.3], "optB88-vdW": [7.6, 8.5, 9.2], "RPBE": [7.9, 8.8, 9.4], "range": [0.3, 0.3, 0.2], "range_without_RPBE": [0.2, 0.2, 0.1]}}}, "in_rev-vdW-DF2": {"apart": {"CH2CCHCH*": "C to 2 Ir; C to 1 Ir (×2); C to 3 Ir", "CH2CCHC*": "C to 3 Ir; C to 1 Ir (×2); C to 2 Ir", "H*": "H to 1 Ir"}, "along_the_path": {"before": {"eV_against_the_top_on_the_structures_mesh": -0.48, "parting_C1–H2_Å": 1.1, "bonded": "C to 2 Ir; C to 1 Ir (×2); C to 3 Ir"}, "top": {"eV_against_the_top_on_the_structures_mesh": 0.0, "parting_C1–H2_Å": 1.52, "bonded": "C to 3 Ir; H to 1 Ir; C to 1 Ir (×2); C to 2 Ir"}, "after": {"eV_against_the_top_on_the_structures_mesh": -0.43, "parting_C1–H2_Å": 2.45, "bonded": "C to 3 Ir; H to 1 Ir; C to 1 Ir (×2); C to 2 Ir"}}, "at_the_top": {"bonds_to_the_slab_Å": {"C1–Ir(s)": [1.97, 2.11, 2.14], "H2–Ir(s)": [1.68], "C3–Ir(s)": [2.17], "C5–Ir(s)": [2.06, 2.33], "C6–Ir(s)": [2.15]}, "own_bonds_Å": {"C1–C3": 1.44, "C3–H4": 1.1, "C3–C5": 1.45, "C5–C6": 1.47, "C6–H7": 1.09, "C6–H8": 1.1}, "bader_charge_e": -0.51, "bader_charges_e": {"C1": -0.35, "H2": 0.01, "C3": -0.06, "H4": 0.07, "C5": -0.18, "C6": -0.1, "H7": 0.05, "H8": 0.03}, "work_function_eV": {"clean": 5.75, "with_it": 5.02}, "d_band_centre_of_the_bonded_atoms_when_clean_eV": -2.13, "largest_move_of_a_slab_atom_Å": 0.2, "wavenumbers_cm-1": "848i 202 253 333 415 450 466 516 529 600 611 733 849 953 978 1080 1142 1190 1292 1405 1855 2959 3039 3043", "structure_Å": "C1 0.00 0.00 1.35; H2 -0.02 -1.44 1.84; C3 -0.93 0.80 2.11; H4 -1.54 0.37 2.92; C5 -1.08 2.19 1.72; C6 -2.26 2.94 2.15; H7 -2.06 3.96 2.52; H8 -2.98 2.40 2.78; Ir(s) 1.33 0.63 0.05; Ir(s) -0.10 -1.76 0.19; Ir(s) -1.58 0.64 0.05; Ir(s) -0.09 3.02 0.12; Ir(s) -2.90 3.06 0.10"}}, "run_times": ["a search for a fragment's poses with the learned potential PET-MAD (104 atoms): 454 s on 16 vCPUs (AMD EPYC).", "a search for a step's saddles with the learned potential PET-MAD (104 atoms): 1,187 s on 16 vCPUs (AMD EPYC).", "rev-vdW-DF2 search for a saddle and its ends in our DFT code, with the learned potential PET-MAD choosing the steps, 2 runs (104 atoms): 711 to 1,464 s each on 16 vCPUs (AMD EPYC, Intel Xeon).", "rev-vdW-DF2 relaxation of a slab in our DFT code (96 atoms): 58 s on 16 vCPUs (AMD EPYC).", "rev-vdW-DF2 single point on a slab in our DFT code, with a search for lower electronic states, 3 runs (96 to 104 atoms): 30 to 1,192 s each on 16 vCPUs (AMD EPYC).", "r²SCAN+rVV10 single point on a slab in our DFT code, with a search for lower electronic states, 2 runs (96 to 104 atoms): 206 to 411 s each on 16 vCPUs (AMD EPYC, Intel Xeon).", "optB88-vdW single point on a slab in our DFT code, with a search for lower electronic states, 2 runs (96 to 104 atoms): 52 to 219 s each on 16 vCPUs (AMD EPYC, Intel Xeon).", "RPBE single point on a slab in our DFT code, with a search for lower electronic states, 2 runs (96 to 104 atoms): 39 to 56 s each on 16 vCPUs (AMD EPYC).", "searches for saddles and their ends with a learned potential, and not DFT (104 atoms): 22 s on one shared H100.", "rev-vdW-DF2 force constants of an adsorbate by finite differences in our DFT code, 2 runs (104 atoms): 814 to 1,091 s each on 16 vCPUs (Intel Xeon)."]}